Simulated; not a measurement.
{"formula": "Sr4Pd4O11", "space_group": "P1", "property": "band gap", "method": {"name": "HSE06, without phonons or spin–orbit coupling, but for the values that name the coupling", "program": "dft", "known_error": "We have no test on such crystals, and in our tests on nine compounds of Pd, Pt or Ir without moments, none an oxide, fluoride or chloride, HSE06 missed the measured gap by 0.3 eV on average, either way."}, "notes": ["HSE06's band edges were sought on its k-mesh, at points where the ground state's bands lie at or near their edges, and where its own levels pointed to a narrower gap. So a place that symmetry doesn't fix is usually taken from those bands, and is only rough.", "The change that spin–orbit coupling makes to the gap is from HSE06 made self-consistent with it.", "Coordinates of k are in the reciprocal axes of the conventional cell."], "structure": {"cell": {"a": 5.574, "b": 5.65, "c": 7.874, "alpha": 91.13, "beta": 90.2, "gamma": 90.88}, "sites": [["Sr", "1a", 0, 0, 0], ["Sr", "1a", 0.0604, 0.9851, 0.4983], ["Sr", "1a", 0.5153, 0.5332, 0.9912], ["Sr", "1a", 0.5839, 0.5085, 0.5003], ["Pd", "1a", 0.0448, 0.505, 0.2459], ["Pd", "1a", 0.0503, 0.5023, 0.7475], ["Pd", "1a", 0.5387, 0.0159, 0.2476], ["Pd", "1a", 0.5404, 0.0147, 0.749], ["O", "1a", 0.0628, 0.4261, -0.0018], ["O", "1a", 0.104, 0.5523, 0.4946], ["O", "1a", 0.2536, 0.802, 0.7921], ["O", "1a", 0.2587, 0.7962, 0.2018], ["O", "1a", 0.3453, 0.3038, 0.7132], ["O", "1a", 0.5097, 0.9415, 0.4977], ["O", "1a", 0.5531, 0.1004, 0.0017], ["O", "1a", 0.7556, 0.7174, 0.7705], ["O", "1a", 0.7668, 0.7308, 0.2331], ["O", "1a", 0.8305, 0.2275, 0.2944], ["O", "1a", 0.8369, 0.2169, 0.704]], "relaxed_in": "r²SCAN", "starting_structure": "a calculated one from the Open Quantum Materials Database"}, "values": {"band_gap_eV": 0.54, "gap_type": "indirect", "valence_top_at": "near k = (0.25, −0.25, 0.5)", "conduction_bottom_at": "Γ", "least_direct_gap_eV": 0.73, "least_direct_gap_at": "Γ", "band_gap_with_spin_orbit_eV": 0.47, "least_direct_gap_with_spin_orbit_eV": 0.71}, "ground_state": {"method": "r²SCAN", "program": "dft", "energy_above_hull_meV_per_atom": 94, "band_gap_eV": 0.06, "magnetic_order": "none"}, "run_times": {"this_property": ["HSE06 single point with band energies, 6 runs (19 atoms): from 19 s (18 k-points, bands at 7 k-points) to 45 s (64 k-points, bands at 7 k-points) on 16 vCPUs, summing to 3.6 min.", "HSE06 single point, 3 runs (19 atoms): from 14 s (18 k-points) to 36 s (64 k-points) on 16 vCPUs (AMD EPYC), summing to 81 s.", "r²SCAN+SOC single point with band energies (19 atoms, 108 k-points, with a search for the band edges over many further k-points): 41 s on 16 vCPUs (AMD EPYC).", "HSE06+SOC single point (19 atoms, 48 k-points): 5.4 min on 16 vCPUs (AMD EPYC).", "HSE06+SOC single point with band energies, 6 runs (19 atoms, 48 k-points): from 7.0 min to 14 min (both of those: bands at 15 k-points) on 32 vCPUs (Intel Xeon), summing to 67 min.", "Together these used 39 vCPU-hours."]}}